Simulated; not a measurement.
{"what": "The passage of one Ca atom through monolayer 1H-MoS₂ with a 21.8° tilt boundary of pentagons and heptagons, with S–S bonds.", "series": ["Metals through monolayer 1H-MoS₂ with a 21.8° tilt boundary of pentagons and heptagons, with S–S bonds (the metal changes)", "Ca through openings in monolayer 1H-MoS₂ (the opening changes)"], "method": "Plane-wave PAW DFT in our DFT code, with a smooth cutoff about 450 eV, Gaussian smearing of 0.01 eV, a dipole correction and a search for lower electronic states at each minimum and top. Structures, and every value that names no other method, are from r²SCAN+rVV10 on Γ alone, at its own lattice constant. The values of HSE06+rVV10, rev-vdW-DF2, RPBE are single points at those structures, and not their own minima or saddles. HSE06's rVV10 has our DFT code's own fitted damping. RPBE has no dispersion. Each value under energies includes the change that r²SCAN+rVV10 gave on a Γ-centred 3×3 k-mesh. The periodic cell is neutral, with one guest, and the sheet free-standing, with no substrate, metal film or field. Energies are static, with no zero-point or thermal terms, and with collinear spin and no spin–orbit coupling.", "search": "The learned potential PET-MAD-S 1.6 proposed the structures: it dropped the atom on up to ten spots of each face (or of one, where they're alike) and put it at 16 random places in the sheet, all within 2.6 Å of the defect's middle, and relaxed 5 ways through, of which 1 had its minima relaxed in DFT. The minima and tops given here were then relaxed in r²SCAN+rVV10, with every atom free and the cell fixed, the tops by a climbing elastic band. The atom was also dropped into the widest channel in r²SCAN+rVV10 itself. The path is the lowest over all those hops, which may be joined through copies by symmetry. Hops that looked far lower than the highest weren't climbed. No path was tried on which the atom stays behind in place of one of the sheet's, so a lower route may exist.", "lab_check": "The barriers are unchecked, as we found no measured one for a metal's passage through a known opening. Against related measurements, mostly on supported sheets or bulk crystals, r²SCAN+rVV10 missed two of our marks. Taking a top under the free atom's energy plus 0.3 eV as passable, it gave 4 of 5 reported outcomes (3 of them inferred with DFT's help), but not the only one that was blocked, Au at bilayer silica. For K on graphene it gave a binding 46% (0.46 eV) stronger, and a height just over 7% lower, than those on graphite, against marks of 25% and 7%. It met our marks on 6 bond lengths in graphene's holes (1.2% off on average; 4 are EXAFS fits of N-doped carbon powders) and on adatoms' sites and magnetism (5 of 6 right, but not Co's site).", "known_errors": "The search can miss a lower path or minimum. A second one, with other random starts and twice the effort, moved 5 of 58 random cases' barriers by over 0.1 eV: one down by 0.4 eV (53%), and four up by 8 to 14%. Another learned potential led DFT to a barrier over 0.1 eV lower in 2 of 27 (by 4 to 5%), and to such a deeper minimum in 1 of 28 (by 7% of its binding). Cells about twice as large moved 10 barriers by 0.05 eV on average (1.5% of their mean, but 45% of the smallest), and their binding energies by up to 7%, though the cases that depend most on the k-mesh weren't among them. In 4 cases VASP, on the same structures, differed by up to 0.02 eV in the barrier (at most 8%) and up to 0.13 eV in the binding energy (29% of that one).", "definitions": "A minimum counts if the guest has pulled none of the sheet's atoms from its place and lies within 3.4 Å of the defect's axis, or else only where no other was found. A landing is the lowest such one that an atom dropped from that side relaxed into, which can lie within the sheet, or at which the proposed paths stopped at over 2.1 Å from the middle on that side, if the way from there has the same top. A barrier is the path's top over that landing, so it leaves out the energy to get away again afterwards. The binding energy is the free atom's and the empty sheet's, less that of the deepest minimum that counts, which needn't lie on the path. A height is over the sheet's middle plane, as that lies about the atom. The solid metal is fcc Ca.", "empty_sheet": {"cell": "Mo40S80", "unstrained_lattice_constant_A": 3.172, "faces_are_alike": true, "widest_straight_channel_radius_to_the_nuclei_A": 2.02, "cell_moment_muB": {"r²SCAN+rVV10": 0.0, "HSE06+rVV10": 0.0, "rev-vdW-DF2": 0.0, "RPBE": 0.0}, "highest_filled_and_lowest_empty_level_from_the_upper_vacuum_eV": {"r²SCAN+rVV10": [-5.43, -5.31], "HSE06+rVV10": [-5.77, -5.17]}, "about": "The cell holds two opposed boundaries, 10.5 Å apart, and its sides were relaxed before the guest came. The second has the other element's like bonds, and the levels can be its."}, "free_atom_moment_muB": {"r²SCAN+rVV10": 0.0, "HSE06+rVV10": 0.0, "rev-vdW-DF2": 0.0, "RPBE": 0.0}, "energies": {"barrier_from_above_eV": {"r²SCAN+rVV10": 2.91, "HSE06+rVV10": 2.7, "rev-vdW-DF2": 2.76, "RPBE": 3.08}, "binding_energy_eV": {"r²SCAN+rVV10": 4.4, "HSE06+rVV10": 4.2, "rev-vdW-DF2": 3.84, "RPBE": 3.15}, "top_over_the_free_atom_eV": {"r²SCAN+rVV10": -1.48, "HSE06+rVV10": -1.5, "rev-vdW-DF2": -1.08, "RPBE": -0.07}, "deepest_minimum_over_the_solid_metal_eV": {"r²SCAN+rVV10": -2.16}, "top_over_the_solid_metal_eV": {"r²SCAN+rVV10": 0.75}, "deepest_minimum_over_an_adatom_on_the_perfect_sheet_eV": {"r²SCAN+rVV10": -2.63, "HSE06+rVV10": -2.65, "rev-vdW-DF2": -2.49, "RPBE": -2.4}, "top_over_an_adatom_on_the_perfect_sheet_eV": {"r²SCAN+rVV10": 0.28, "HSE06+rVV10": 0.05, "rev-vdW-DF2": 0.27, "RPBE": 0.68}}, "agreement": {"barrier_from_above": "The 4 functionals span 0.38 eV (13% of r²SCAN+rVV10's value), and agree on the sign.", "binding_energy": "The 4 functionals span 1.25 eV (28% of r²SCAN+rVV10's value), and agree on the sign.", "top_over_the_free_atom": "The 4 functionals span 1.43 eV (97% of r²SCAN+rVV10's value), and agree on the sign."}, "rates": {"about": "log₁₀ of the passages a second of an atom at the upper landing, by Arrhenius's law with an assumed, and not calculated, attempt frequency of 10¹³ per second. It leaves out getting away on the far side, and the atom's leaving by easier ways.", "at_100_C": {"r²SCAN+rVV10": -26.3, "HSE06+rVV10": -23.5, "rev-vdW-DF2": -24.3, "RPBE": -28.6, "spread_in_decades": 5.1}, "at_400_C": {"r²SCAN+rVV10": -8.8, "HSE06+rVV10": -7.2, "rev-vdW-DF2": -7.7, "RPBE": -10.1, "spread_in_decades": 2.8}}, "landing_from_above": {"height_A": 2.94, "nearest_neighbours_A": {"S": [2.63, 2.63, 2.64, 2.64]}, "guest_hirshfeld_moment_muB": 0.0, "guest_bader_charge_e": 1.52, "largest_move_of_a_sheet_atom_A": 0.21, "cell_moment_muB": {"r²SCAN+rVV10": 2.0, "HSE06+rVV10": 2.0, "rev-vdW-DF2": 1.93, "RPBE": 2.0}, "about_the_moments": "On the finer k-mesh r²SCAN+rVV10 gives the cell 0.0 μB, so these moments, and the splitting of any levels, come partly from the coarser one.", "highest_filled_and_lowest_empty_level_from_the_upper_vacuum_eV": {"r²SCAN+rVV10": [-4.95, -4.89], "HSE06+rVV10": [-5.25, -4.86]}}, "top_of_the_path": {"height_A": 0.0, "nearest_neighbours_A": {"S": [2.6, 2.6, 2.6, 2.6, 2.93, 2.93, 2.93, 2.93], "Mo": [2.74, 2.74, 2.76, 3.42]}, "guest_hirshfeld_moment_muB": 0.09, "guest_bader_charge_e": 1.26, "sheet_bonds_opened": ["S–S from 2.07 to 3.09 Å", "S–S from 2.07 to 3.09 Å"], "largest_move_of_a_sheet_atom_A": 0.51, "cell_moment_muB": {"r²SCAN+rVV10": 2.0, "HSE06+rVV10": 2.0, "rev-vdW-DF2": 1.46, "RPBE": 1.71}, "highest_filled_and_lowest_empty_level_from_the_upper_vacuum_eV": {"r²SCAN+rVV10": [-5.68, -5.53], "HSE06+rVV10": [-6.01, -5.47]}, "energy_of_bending_the_sheet_alone_eV": 3.42}, "path": {"about": "From above to below, in r²SCAN+rVV10, without the finer mesh. Energies count from the landing from above, and the images' include the smearing's entropy.", "steps": [{"minimum_eV": 0.0, "height_A": 2.94, "nearest_neighbours_A": {"S": [2.63, 2.63, 2.64, 2.64]}}, {"hop": "climbed", "top_eV": 2.9, "images_height_A": [2.94, 2.44, 1.36, 0.78, 0.0, -0.78, -1.37, -2.45, -2.94], "images_eV": [0.0, 0.83, 2.49, 2.67, 2.9, 2.66, 2.49, 0.8, 0.0], "images_cell_moment_muB": [2.0, 2.0, 2.0, 2.0, 4.0, 4.0, 4.0, 2.0, 2.0]}, {"minimum_eV": 0.0, "height_A": -2.94, "nearest_neighbours_A": {"S": [2.63, 2.63, 2.64, 2.64]}}], "crosses_this_far_from_the_axis_A": 0.5}, "structures": {"about": "Cartesian positions in Å, from r²SCAN+rVV10, of the guest and of 24 of the sheet's atoms about its way.", "cell": [[16.932, 0.0, 0.0], [0.0, 20.971, 0.0], [0.0, 0.0, 17.0]], "empty": ["Mo -0.55 2.23 0.00", "S -1.19 3.98 1.54", "S -1.19 3.98 -1.54", "S -1.87 1.04 1.67", "S -1.87 1.04 -1.67", "S 1.22 1.80 1.53", "S 1.22 1.80 -1.53", "Mo 2.41 3.28 0.00", "Mo -0.55 -2.23 0.00", "S 1.22 -1.80 1.53", "S 1.22 -1.80 -1.53", "S -1.87 -1.04 1.67", "S -1.87 -1.04 -1.67", "S -1.19 -3.98 1.54", "S -1.19 -3.98 -1.54", "S -4.79 0.00 1.56", "S -4.79 0.00 -1.56", "Mo 2.41 -3.28 0.00", "S -4.27 3.06 1.59", "Mo -3.67 1.41 0.00", "Mo 1.90 0.00 0.00", "S 3.68 0.00 1.56", "S 3.68 0.00 -1.56", "Mo -3.67 -1.41 0.00"], "landing_from_above": ["Ca 0.04 0.00 3.04", "Mo -0.60 2.38 0.11", "S -1.21 4.16 1.59", "S -1.20 4.03 -1.52", "S -1.86 1.25 1.72", "S -1.82 1.05 -1.52", "S 1.26 1.86 1.61", "S 1.21 1.76 -1.37", "Mo 2.42 3.32 0.06", "Mo -0.60 -2.38 0.11", "S 1.26 -1.86 1.61", "S 1.21 -1.76 -1.37", "S -1.86 -1.25 1.72", "S -1.82 -1.05 -1.52", "S -1.21 -4.16 1.59", "S -1.20 -4.02 -1.52", "S -4.74 0.00 1.65", "S -4.72 0.00 -1.50", "Mo 2.42 -3.32 0.06", "S -4.29 3.12 1.63", "Mo -3.66 1.43 0.08", "Mo 2.01 0.00 0.12", "S 3.77 0.00 1.68", "S 3.71 0.00 -1.49", "Mo -3.66 -1.43 0.08"], "top_of_the_path": ["Ca -0.54 0.00 0.00", "Mo -0.64 2.74 0.00", "S -1.22 4.39 1.58", "S -1.22 4.39 -1.58", "S -1.85 1.55 1.63", "S -1.85 1.55 -1.63", "S 1.22 1.82 1.47", "S 1.22 1.82 -1.47", "Mo 2.44 3.34 0.00", "Mo -0.64 -2.74 0.00", "S 1.22 -1.82 1.47", "S 1.22 -1.82 -1.47", "S -1.85 -1.55 1.63", "S -1.85 -1.55 -1.63", "S -1.22 -4.39 1.58", "S -1.22 -4.39 -1.58", "S -4.59 0.00 1.56", "S -4.59 0.00 -1.56", "Mo 2.44 -3.34 0.00", "S -4.31 3.18 1.57", "Mo -3.59 1.55 0.00", "Mo 2.22 0.00 0.00", "S 3.83 0.00 1.64", "S 3.83 0.00 -1.64", "Mo -3.59 -1.55 0.00"]}, "run_times": ["relaxation with r²SCAN+rVV10 in our DFT code (3 atoms): 6 s on 8 vCPUs (AMD EPYC).", "starting structures, relaxed by the learned potential PET-MAD-S 1.6 (120 atoms): 83 s on 4 vCPUs (AMD EPYC).", "relaxation with r²SCAN+rVV10 in our DFT code (120 atoms): 51 s on 16 vCPUs (AMD EPYC).", "r²SCAN+rVV10 relaxations in our DFT code, with searches for lower electronic states, 7 runs (120 to 121 atoms): 254 to 1,159 s each on 16 vCPUs (AMD EPYC, Intel Xeon).", "a search for resting places and paths, by the learned potential PET-MAD-S 1.6 (121 atoms): 1,817 s on 8 vCPUs (AMD EPYC).", "r²SCAN+rVV10 climbing elastic band in our DFT code, with a search for lower electronic states at its top (121 atoms): 4,959 s on 16 vCPUs (Intel Xeon).", "single points in our DFT code, with searches for lower electronic states, by r²SCAN+rVV10, rev-vdW-DF2, RPBE, 4 runs (1 to 121 atoms): 50 to 2,913 s each on 16 vCPUs (AMD EPYC, Intel Xeon).", "HSE06+rVV10 single point in our DFT code, started from r²SCAN+rVV10's, with searches for lower electronic states, 3 runs (1 to 121 atoms): 21 to 235 s each on one H100.", "single points in our DFT code, with searches for lower electronic states, by r²SCAN+rVV10 (120 atoms): 4,184 s on 16 vCPUs (Intel Xeon).", "HSE06+rVV10 single point in our DFT code, started from r²SCAN+rVV10's, with searches for lower electronic states (120 atoms): 134 s on one H200.", "r²SCAN+rVV10 relaxation of the solid metal in our DFT code (1 atoms): 23 s on 8 vCPUs (AMD EPYC)."]}